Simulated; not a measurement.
{"formula": "YCu2Au4", "space_group": "I4/mmm", "property": "plasma frequency and Fermi velocity", "method": {"name": "r²SCAN", "program": "The DFT code and BoltzTraP2 26.3.1", "known_error": "In our tests on 28 metals, its plasma frequencies missed the measured ones by 13% in the median and were mostly too high, most of all in the magnets Fe and FeSn, at 1.7 and 2.6 times the measured."}, "notes": ["BoltzTraP2 interpolated the bands from 773 irreducible k-points. The sums over the Fermi surface are at 300 K, without spin–orbit coupling. The plasma frequency is Drude's, unscreened. All electrons are taken to have one mean free path λ, which isn't calculated. Correlations that make electrons heavier are left out."], "structure": {"cell": {"a": 6.889, "c": 5.184}, "sites": [["Y", "2a", 0, 0, 0], ["Cu", "4d", 0, 0.5, 0.25], ["Au", "8h", 0.2994, 0.2994, 0]], "relaxed_in": "r²SCAN", "starting_structure": "a calculated one from the Alexandria database"}, "values": {"plasma_frequency_eV": 5.0, "rms_fermi_velocity_1e5_m_per_s": 6.14, "resistivity_times_mean_free_path_1e-16_ohm_m2": 13.3, "lowest_plasma_frequency_eV": 4.83, "highest_plasma_frequency_eV": 5.08, "resistivity_times_mean_free_path_along_best_axis_1e-16_ohm_m2": 13.0, "resistivity_times_mean_free_path_along_worst_axis_1e-16_ohm_m2": 13.9}, "ground_state": {"method": "r²SCAN", "program": "dft", "energy_above_hull_meV_per_atom": 52, "magnetic_order": "none"}, "notes_on_the_results": {"notes": ["The plasma frequency is 5.08 eV in the ab plane and 4.83 along c, with a root mean square of 5.00. On their own k-mesh, these sums have 0.45 states per eV and atom at the Fermi level.", "The resistivity times λ is 13.0 × 10⁻¹⁶ Ω m² in the ab plane and 13.9 along c, with a harmonic mean of 13.3.", "The remaining notes are on the crystal's structure and ground state.", "The crystal's relaxation began in space group C2/m with 7 atoms in the primitive cell, and ended within 0.03 Å of the higher symmetry of space group I4/mmm."]}, "run_times": {"this_property": ["r²SCAN single point with band energies (7 atoms, 360 k-points, bands at 115 k-points): 19 s on 4 vCPUs (AMD EPYC).", "r²SCAN single point with band energies, 4 runs (7 atoms, 360 k-points): from 10 s (bands at 317 k-points) to 18 s (bands at 320 k-points) on 16 vCPUs (AMD EPYC), summing to 60 s.", "BoltzTraP2, band interpolation and Boltzmann transport, 3 runs (7 atoms, 6 bands): from 9 s (115 irreducible k-points) to 16 s (773 irreducible k-points) on 4 vCPUs (AMD EPYC), summing to 36 s.", "Together these used 20 vCPU-minutes."]}}